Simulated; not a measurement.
{"formula": "Bi6SiTe10", "space_group": "R-3m", "property": "point defect", "of": {"defect": "Te vacancy", "site": ["Te", "6c", 0, 0, 0.181]}, "method": {"name": "DD-RSH-CAM supercell at one k-point, with the atoms held where r²SCAN+rVV10 left them after a search in PBEsol, and corrected for its size", "program": "VASP 6.6.1, with our DFT code for the band gap and the permittivities, and pydefect 0.10.1 for the correction", "known_error": "Seven anion vacancies' levels were 0.2 eV from measured ones on average."}, "notes": ["The remaining notes are on the crystal's structure and ground state.", "Without spin–orbit coupling, the gap in r²SCAN+rVV10 of a compound of Pb, Bi or Po can be far wider than the real one, as it is in PbTe and Bi₂Te₃.", "With spin–orbit coupling a gap in r²SCAN+rVV10 is usually too narrow, so it needn't be nearer the real one than the gap without."], "caution": "Some of these results are doubtful; see the notes after them.", "values": {}, "structure": {"cell": {"a": 4.353, "c": 104.715}, "sites": [["Bi", "6c", 0, 0, 0.2368], ["Bi", "6c", 0, 0, 0.2984], ["Bi", "6c", 0, 0, 0.4692], ["Si", "3a", 0, 0, 0], ["Te", "6c", 0, 0, 0.0515], ["Te", "6c", 0, 0, 0.1162], ["Te", "6c", 0, 0, 0.181], ["Te", "6c", 0, 0, 0.3482], ["Te", "6c", 0, 0, 0.4133]], "relaxed_in": "r²SCAN+rVV10", "starting_structure": "a guess, made by putting other elements into another crystal's structure, and relaxing or resizing it with learned potentials"}, "ground_state": {"method": "r²SCAN+rVV10", "program": "our DFT code", "energy_above_hull_meV_per_atom": 53, "magnetic_order": "none"}, "notes_on_the_results": {"notes": ["By its imaginary polar vibration the perfect crystal would distort at 0 K, and these numbers are for the undistorted form.", "Charges from +2 to −2 were calculated, in a supercell of 68 atoms whose images lie 8.7 Å apart. There, at one mean-value k-point, away from Γ, VASP relaxed 17 defect structures with PBEsol, and then, with r²SCAN+rVV10, the best at each charge that the defect held. A relaxation stops, often at its first step in the second functional, once it is predicted to gain under 4 meV more in the first or 8 meV in the second, and that gain is counted. One that runs out of steps may have up to 50 meV left. The size correction (after Kumagai and Oba) uses a static permittivity taken as 27 to over 200 by axis. In our DFT code's perturbation theory with r²SCAN a polar vibration is imaginary, at 36i cm⁻¹, so the crystal has no static permittivity of its own, and that vibration is taken as real and very soft. Of three sites it is on the one that is lowest at a charge of 0, by 0.05 and 0.72 eV in PBEsol. Its other charges were started only there, and on another site its levels may differ. Of the five sites that Te has, only three were calculated.", "VASP then ran DD-RSH-CAM on four of the defect's structures and on the perfect cell, with the atoms held. Those are the states that were stable in r²SCAN or might become so, and the hybrid hasn't tested any other charge. The valence-band top is the perfect cell's highest level, moved by r²SCAN's step from its k-point to the true top, and the gap of 0.7 eV is DD-RSH-CAM's by our DFT code. Spin–orbit coupling is left out, and may narrow that gap by up to about 1 eV. DD-RSH-CAM's share of exact exchange falls from 100% at short range to 4% at long range, which is the inverse of the crystal's electronic permittivity, and is half way between at 0.4 Å.", "Its levels in DD-RSH-CAM aren't settled, since not every run finished soundly.", "Counting from the valence-band top, the study from r²SCAN+rVV10's energies, in HSE06's gap of 0.9 eV, has (+2/+1) at 0.19 eV; (+1/0) at 0.21 eV; (0/−2) unsettled at 0.75 eV. That puts (+2/+1) 0.72 eV and (+1/0) 0.70 eV below HSE06's conduction-band bottom.", "These further numbers aren't settled. By DD-RSH-CAM's own states, at +1, 0 and −2, (+1/0) lies 0.19 eV above the valence-band top.", "The remaining notes are on the crystal's structure and ground state.", "Spin–orbit coupling takes the ground state's density of states at the Fermi level from 0.00 to 0.02 per eV per atom."]}, "run_times": {"this_property": ["Our DFT code, r²SCAN DFPT permittivity and Born charges with their ground state (17 atoms, 100 k-points, 675-point k-mesh for the density and further k-points of its own for the field's response): 6.1 min on 16 vCPUs (AMD EPYC).", "Our DFT code, RPA@r²SCAN dielectric matrix at one q-point with its ground state (17 atoms, 4 k-points, 2,389 empty bands, 100 eV screening cutoff): 2.0 min on 16 vCPUs (AMD EPYC).", "Our DFT code, DD-RSH-CAM single point (17 atoms, 49 k-points): 3.1 min on 32 vCPUs (AMD EPYC).", "Our DFT code, DD-RSH-CAM's screened stand-in single point with band energies (17 atoms, 49 k-points, bands at 5 k-points): 3.4 min on 32 vCPUs (AMD EPYC).", "Our DFT code, r²SCAN single point, 2 runs (17 atoms): 22 s (49 k-points) and 29 s (100 k-points) on 4 vCPUs (AMD EPYC).", "Our DFT code, r²SCAN single point with band energies (17 atoms, 49 k-points, bands at 35 k-points): 15 s on 16 vCPUs (AMD EPYC).", "Our DFT code, r²SCAN single point with band energies (17 atoms, 49 k-points, bands at 3 k-points): 21 s on 4 vCPUs (AMD EPYC).", "Our DFT code, HSE06 single point with band energies (17 atoms, 49 k-points, bands at 5 k-points): 4.1 min on 32 vCPUs (AMD EPYC).", "Our DFT code, r²SCAN single point with band energies (17 atoms, 49 k-points, bands at 4 k-points): 20 s on 4 vCPUs (AMD EPYC).", "Our DFT code, r²SCAN DFPT Γ-point phonons, permittivity and Born charges with their ground state (17 atoms, 100 k-points, 675-point k-mesh for the density and further k-points of its own for the field's response): 7.9 min on 16 vCPUs (AMD EPYC).", "Our DFT code, r²SCAN DFPT Γ-point phonons with their ground state (17 atoms, 361 k-points): 9.5 min on 16 vCPUs (AMD EPYC).", "pydefect, finite-size charge corrections, 18 runs: 2 to 4 s each on 4 vCPUs, summing to 63 s.", "Its runs, timed or not, include those on the perfect crystal, and the semilocal search for the defect's structures."]}}